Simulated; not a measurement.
{"formula": "LaAuOSe", "space_group": "P2_1", "property": "orbital make-up of the electronic states", "method": {"name": "r²SCAN+rVV10, with Löwdin's projections of the states", "program": "our DFT code", "known_error": "In our tests on 61 crystals, our DFT code and VASP agreed within 0.05 eV on a centre and 1 point on a share nine times in ten, but another choice of orbitals often changes a share by 10 to 60% of itself, and typically moves a centre by 0.1 eV, or by 0.3 for an early metal's d and 0.7 for a metal's p."}, "notes": ["Our DFT code projects the states on free atoms' orbitals, made orthogonal by Löwdin's method, and our own script averages over energy, so counts and shares are approximate.", "A shell's centre is the mean energy of the middle 80% of its filled states, over all its element's atoms, and its marks are the means around their 10% and 90% points. Its count includes its share of the bonds, so a formally empty shell has one too.", "What a shell has below the lowest energy that is counted, as in the 2s bands of N, O and F, is left out, so its count can be short.", "Energies are from the valence-band top, and states are counted down to −12 eV. A shell may have gaps between its marks, so its centre is a mean and needn't be a level. Weight in a distant band can pull a mark far out, and the centre too.", "The shares of the highest filled and the lowest empty state are means over any states that are degenerate with them. Those within 0.3 eV can differ, since a flatter band nearby can outweigh that state.", "The d shell of La is wide enough to take in part of the neighbours' states, so its weight in the filled states can be too high.", "The f shell of La is empty in the free atom, so its count is mixed in from other states, and its weight in the filled states depends much on the projection.", "r²SCAN puts the empty f levels of La too low, so their share of the lowest empty states can be too high.", "These states are calculated without spin–orbit coupling, which would split Au 5d and Se 4p.", "The remaining notes are on the crystal's structure and ground state.", "In our tests on compounds of Rh, Ir, Pd, Pt or Au with oxygen or a halogen, the gap in r²SCAN+rVV10 was typically 30 to 50% narrower than HSE06's, which may itself be too wide."], "caution": "Some of these results are doubtful; see the notes after them.", "values": {"filled_shells": {"La 5d": {"electrons_per_atom": 1.3, "centre_eV": -3.4, "lower_mark_eV": -4.5, "upper_mark_eV": -1.5}, "La 4f": {"electrons_per_atom": 0.2, "centre_eV": -2.62, "lower_mark_eV": -3.7, "upper_mark_eV": -0.9}, "Au 5d": {"electrons_per_atom": 9.6, "centre_eV": -3.54, "lower_mark_eV": -5.1, "upper_mark_eV": -1.6}, "O 2p": {"electrons_per_atom": 4.7, "centre_eV": -3.15, "lower_mark_eV": -3.9, "upper_mark_eV": -2.2}, "Se 4p": {"electrons_per_atom": 4.6, "centre_eV": -2.44, "lower_mark_eV": -5.3, "upper_mark_eV": -0.5}}, "shares_within_0.3_eV_of_the_valence_band_top_percent": {"Se 4p": 54, "Au 5d": 29, "La 5d": 5, "O 2p": 2, "La 4f": 1, "the rest": 8}, "shares_within_0.3_eV_of_the_conduction_band_bottom_percent": {"La 5d": 19, "Se 4p": 19, "Au 5d": 8, "La 4f": 5, "O 2p": 2, "the rest": 47}, "shares_of_the_highest_filled_state_percent": {"Se 4p": 49, "Au 5d": 30, "La 5d": 4, "O 2p": 3, "La 4f": 1, "the rest": 13}, "shares_of_the_lowest_empty_state_percent": {"Se 4p": 17, "La 5d": 15, "Au 5d": 10, "La 4f": 3, "the rest": 54}}, "structure": {"cell": {"a": 5.847, "b": 5.878, "c": 10.209, "beta": 92.27}, "sites": [["La", "2a", 0.0077, -0.0013, 0.1185], ["La", "2a", 0.497, 0.0004, 0.8855], ["Au", "2a", 0.2092, 0.2091, 0.6435], ["Au", "2a", 0.3748, 0.5399, 0.484], ["O", "2a", 0.2487, 0.2478, -0.0022], ["O", "2a", 0.2462, 0.7508, -0.0017], ["Se", "2a", 0.0888, 0.4462, 0.308], ["Se", "2a", 0.4983, 0.5192, 0.7192]], "relaxed_in": "r²SCAN+rVV10", "starting_structure": "a calculated one from the Open Quantum Materials Database"}, "ground_state": {"method": "r²SCAN+rVV10", "program": "our DFT code", "energy_above_hull_meV_per_atom": 92, "magnetic_order": "none"}, "notes_on_the_results": {"notes": ["The rest of the states lies in shells that aren't named, such as most elements' outer s, or in no orbital, as between the atoms. At the conduction-band bottom it is so large that the named shells are a poor description. Most metals' empty p shells aren't projected on, so their neighbours' counts and shares take in part of that weight.", "The remaining notes are on the crystal's structure and ground state.", "The crystal's relaxation moved far from the starting structure.", "Another structure of this formula, one from OQMD in space group Cmme, lies 89 meV per atom below the crystal."]}, "run_times": {"this_property": ["Our DFT code, r²SCAN+rVV10 single point with density of states (16 atoms, 75 k-points, 600-point k-mesh for the density of states): 1.8 min on 16 vCPUs (AMD EPYC)."]}}